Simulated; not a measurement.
{"reaction": "MoCl5(AsH3) → MoCl5 + AsH3", "what": "Loss of AsH3 from (arsine)pentachloromolybdenum as a neutral molecule, in the gas", "ligands": {"AsH3": "arsine"}, "about": "Each species is calculated as one uncharged molecule in vacuum, in its lowest form found, whatever its form in a real solid, liquid or vapour. Molecules are chosen to fill series, and some have never been made.", "series": ["Loss of AsH3 from MCl5(AsH3) as a neutral molecule, in the gas", "Loss of L from MoCl5L as a neutral molecule, in the gas"], "method": {"program": "The DFT code, in Gaussian basis sets, with all electrons and scalar relativity (X2C).", "structures": "Shapes, conformers and spins were searched with the learned potential OrbMol-v2. The lowest few of each spin were then relaxed in PBE0-D3(BJ), which also gave the harmonic vibrations. That used x2c-TZVPPall on C and H, and the energies' basis on other atoms.", "energies": "Single points on those structures, each with a search for lower electronic states, in x2c-TZVPPall (quadruple zeta from K on) with added diffuse functions, and with no counterpoise correction. Open shells are unrestricted, and so is a singlet where that lowers it. Each species has the spin that is lowest in ωB97M-V, which is the main method. ωB97M(2) is a double hybrid. Its second-order term can fail badly for a partly filled d shell, above all in the first row.", "CCSD(T)": "On restricted Hartree–Fock orbitals, in x2c-TZVPPall, plus MP2's change on going to x2c-QZVPPall with added diffuse functions. Hf to Hg instead have cc-pwCVTZ-PP and cc-pwCVQZ-PP, with core potentials. The valence is correlated, with any shells just under it, and the rest is frozen. It isn't extrapolated to a complete basis.", "thermal_terms": "An ideal gas at 1 bar, of rigid rotors with PBE0-D3(BJ)'s unscaled harmonic vibrations. The entropy of modes under about 100 cm⁻¹ is damped by Grimme's formula. Only one conformer counts, so entropies and free energies of floppy molecules are rough. All the methods share these terms, and the spin–orbit shift.", "charges_and_bond_orders": "Intrinsic charges and spin populations come from the DFT code's own form of intrinsic atomic orbitals, and bond orders are Wiberg–Mayer indices in similar orbitals.", "spin_orbit_coupling": "Its shift is that of self-consistent two-component PBE0, in a triple-zeta basis with spin–orbit core potentials on heavy atoms. A light degenerate radical has its first-order lowering instead, and a free F, Cl or Br atom has its hydride's shift plus that lowering (an atom's from the DFT code's built-in PBE atom)."}, "check_against_measurements": "On 25 measured binding enthalpies of neutral ligands (mostly CO on transition metals, and amines and ethers on group 13), ωB97M-V is off by a mean of 13 kJ/mol (12%), and misses the marks that were set beforehand. Its changes between like molecules are 52% off, and 23 of the 27 clear ones have the right sign. The other methods' mean errors are PBE0-D3(BJ) 14% (a miss), r²SCAN-D4 17% (a miss), ωB97M(2) 27% (a miss), CCSD(T) 9.9% on 18. CCSD(T)'s leaves out 2 cases with a free Cu atom or opposed spins, withheld by a rule made after this check showed that such values can be far off.", "check_of_the_search": "Of 139 random reactions that were searched again, with 2.5 times the effort and other random starts, 0 of 263 species and 2 of 32 saddles came out over 4 kJ/mol lower. The largest fall in a barrier was 41 kJ/mol (13%). The reaction enthalpies moved by a mean of 0.1 kJ/mol (0.04%). That leaves out 1 whose repeat hadn't ended.", "products_less_reactants": {"enthalpy_at_298_K_kJ_per_mol": {"ωB97M-V": 41.8, "PBE0-D3(BJ)": 48.6, "r²SCAN-D4": 35.6, "ωB97M(2)": 51.6, "CCSD(T)": 46.8}, "agreement": "The 5 values agree on its sign. They span 16 kJ/mol, or 38% of ωB97M-V's.", "its_parts_kJ_per_mol": {"ωB97M-V electronic energy": 49.7, "spin–orbit shift": -0.9, "PBE0-D3(BJ) zero-point energy": -7.5, "heating to 298 K": 0.4}, "PBE0-D3(BJ)_entropy_at_298_K_J_per_mol_K": 145, "ωB97M-V_Gibbs_energy_at_1_bar_kJ_per_mol": {"298 K": -1, "500 K": -32, "700 K": -62}, "D3(BJ)_dispersion's_part_of_PBE0's_value_kJ_per_mol": 20.4}, "the_broken_bond_in_PBE0-D3(BJ)": {"ligand": "AsH3", "distances_Å": {"Mo–As": 2.71}, "bond_order": 0.45, "relaxed_force_constant_N_per_m": 76, "ligand's_intrinsic_charge_e": 0.29, "ligand's_Bader_charge_e": 0.25, "electronic_energy_to_part_the_unrelaxed_fragments_kJ_per_mol": 99, "their_relaxation_afterwards_kJ_per_mol": {"the rest": -30, "the ligand": -13}}, "ceilings_on_the_rate": {"method": "A rough ceiling, as no path was searched: the equilibrium constant, times the rate at which the two products would rejoin if every collision of hard spheres 5 Å across did so, and at most kT/h. A barrier to rejoining, a change of spin or the need to line up makes the real rate lower, perhaps by powers of ten. It's the forward rate alone, in the high-pressure limit, so a small molecule at a reactor's pressure can be far slower, and a surface far faster. The rates aren't checked against measurements, and an error of 10 kJ/mol changes one 8-fold at 300 °C. The methods share their entropies, whose error can be tenfold too, and isn't in the spread.", "200 °C": {"log10_of_the_rate_per_s": {"ωB97M-V": 12.8, "PBE0-D3(BJ)": 12.0, "r²SCAN-D4": 13.0, "ωB97M(2)": 11.7, "CCSD(T)": 12.2}, "spread_across_methods_in_powers_of_ten": 1.3, "at the cap that kT/h sets": ["r²SCAN-D4"], "in_ωB97M-V": {"set_by": "the products' parting", "ΔH_kJ_per_mol": 40, "log10_of_the_prefactor_of_exp(−ΔH/RT)_per_s": 17.2}}, "300 °C": {"log10_of_the_rate_per_s": {"ωB97M-V": 13.1, "PBE0-D3(BJ)": 13.0, "r²SCAN-D4": 13.1, "ωB97M(2)": 12.7, "CCSD(T)": 13.1}, "spread_across_methods_in_powers_of_ten": 0.4, "at the cap that kT/h sets": ["ωB97M-V", "r²SCAN-D4", "CCSD(T)"]}, "400 °C": "In every method it's at the cap that kT/h sets, 10^13.1 per s, so the energies don't limit it."}, "species": [{"species": "MoCl5(AsH3)", "name": "(arsine)pentachloromolybdenum", "formula": "H3AsCl5Mo", "spin": "doublet", "⟨S²⟩_in_ωB97M-V": 0.758, "starts_relaxed": {"by the learned potential": 32, "by DFT, until clearly higher": 1}, "in_PBE0-D3(BJ)": {"bonds_to_the_centre": [{"ligand": "Cl", "count": 1, "distances_Å": {"Mo–Cl": 2.217}, "bond_order": 1.02, "relaxed_force_constant_N_per_m": 270, "ligand's_intrinsic_charge_e": -0.18}, {"ligand": "Cl", "count": 3, "distances_Å": {"Mo–Cl": 2.297}, "bond_order": 0.88, "relaxed_force_constant_N_per_m": 195, "ligand's_intrinsic_charge_e": -0.3}, {"ligand": "Cl", "count": 1, "distances_Å": {"Mo–Cl": 2.31}, "bond_order": 0.83, "relaxed_force_constant_N_per_m": 176, "ligand's_intrinsic_charge_e": -0.32}, {"ligand": "AsH3", "count": 1, "distances_Å": {"Mo–As": 2.71}, "bond_order": 0.45, "relaxed_force_constant_N_per_m": 76, "ligand's_intrinsic_charge_e": 0.29}], "angles_degrees": {"As–Mo–Cl": [77, 78, 81, 176], "Cl–Mo–Cl": [87, 88, 89, 99, 100, 101, 102, 159]}, "centre's_charge_e": {"intrinsic": 1.15, "Bader": 2.05}, "centre's_intrinsic_spin_population": 0.93, "dipole_moment_D": 2.89, "highest_filled_level_eV": -7.39, "orbital_gap_eV": 2.58, "zero_point_energy_kJ_per_mol": 82.5, "entropy_at_298_K_J_per_mol_K": 479, "strongest_harmonic_infrared_bands_[cm⁻¹,km/mol]": [[367, 23], [377, 279], [425, 169], [879, 140], [2272, 72]], "atoms_Å": "Mo 0.000 0.000 0.000; Cl -1.776 -0.693 -1.131; Cl 1.659 -1.315 -0.891; Cl 0.715 1.694 -1.394; Cl -1.004 1.588 1.345; Cl -0.033 -1.438 1.794; As 2.097 1.001 1.395; H 2.166 0.704 2.864; H 2.206 2.495 1.415; H 3.493 0.633 0.980"}}, {"species": "MoCl5", "name": "molybdenum pentachloride", "formula": "Cl5Mo", "spin": "doublet", "⟨S²⟩_in_ωB97M-V": 0.757, "starts_relaxed": {"by the learned potential": 16, "by DFT, until clearly higher": 6}, "in_PBE0-D3(BJ)": {"bonds_to_the_centre": [{"ligand": "Cl", "count": 2, "distances_Å": {"Mo–Cl": 2.229}, "bond_order": 1.02, "relaxed_force_constant_N_per_m": 234, "ligand's_intrinsic_charge_e": -0.21}, {"ligand": "Cl", "count": 2, "distances_Å": {"Mo–Cl": 2.291}, "bond_order": 0.89, "relaxed_force_constant_N_per_m": 210, "ligand's_intrinsic_charge_e": -0.31}, {"ligand": "Cl", "count": 1, "distances_Å": {"Mo–Cl": 2.205}, "bond_order": 1.07, "relaxed_force_constant_N_per_m": 226, "ligand's_intrinsic_charge_e": -0.17}], "angles_degrees": {"Cl–Mo–Cl": [89, 93, 119, 121, 174]}, "centre's_charge_e": {"intrinsic": 1.2, "Bader": 2.09}, "centre's_intrinsic_spin_population": 0.89, "dipole_moment_D": 0.82, "highest_filled_level_eV": -7.73, "orbital_gap_eV": 2.44, "zero_point_energy_kJ_per_mol": 17.7, "entropy_at_298_K_J_per_mol_K": 401, "strongest_harmonic_infrared_bands_[cm⁻¹,km/mol]": [[151, 13], [180, 4], [396, 198], [429, 148], [452, 115]], "atoms_Å": "Mo 0.000 0.000 0.000; Cl -1.721 0.029 -1.417; Cl -1.262 -1.284 1.418; Cl 0.102 1.559 1.590; Cl 1.571 -1.539 -0.168; Cl 1.106 1.438 -1.401"}}, {"species": "AsH3", "name": "arsine", "formula": "H3As", "smiles": "[AsH3]", "spin": "singlet"}], "run_times": ["search over shapes, conformers and spins, with the learned potential OrbMol-v2, 3 runs (4 to 10 atoms): 18 to 44 s each on 4 vCPUs (AMD EPYC).", "PBE0-D3(BJ) relaxations and vibrations, in the DFT code (10 atoms): 1,919 s on 8 vCPUs (AMD EPYC).", "single points in four functionals, with PBE0's charges and bond orders, in the DFT code (10 atoms): 299 s on 8 vCPUs (AMD EPYC).", "PBE0-D3(BJ) relaxations and vibrations, in the DFT code, 2 runs (4 to 6 atoms): 25 to 1,957 s each on 4 vCPUs (AMD EPYC).", "single points in four functionals, with PBE0's charges and bond orders, in the DFT code, 2 runs (4 to 6 atoms): 11 to 144 s each on 4 vCPUs (AMD EPYC).", "PBE0 single points without and with spin–orbit coupling, in the DFT code, 3 runs (4 to 10 atoms): 3 to 234 s each on 4 vCPUs (AMD EPYC).", "CCSD(T) in a triple-zeta basis, and MP2 in a quadruple-zeta one, in the DFT code, in which at least one calculation stopped for want of memory (10 atoms): 913 s on 16 vCPUs (AMD EPYC).", "CCSD(T) in a triple-zeta basis, and MP2 in a quadruple-zeta one, in the DFT code (10 atoms): 3,259 s on 32 vCPUs (AMD EPYC).", "CCSD(T) in a triple-zeta basis, and MP2 in a quadruple-zeta one, in the DFT code (6 atoms): 484 s on 16 vCPUs (AMD EPYC).", "CCSD(T) in a triple-zeta basis, and MP2 in a quadruple-zeta one, in the DFT code (4 atoms): 5 s on 4 vCPUs (AMD EPYC).", "PBE0-D3(BJ) single points of the two unrelaxed fragments, in the DFT code (6 atoms): 34 s on 4 vCPUs (AMD EPYC)."]}